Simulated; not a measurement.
{"formula": "NaMgInBr6", "space_group": "P-31c", "property": "spin–orbit splittings at the band edges", "method": {"name": "r²SCAN with spin–orbit coupling", "program": "dft", "known_error": "In our tests on 11 semiconductors with no atom heavier than tellurium, r²SCAN's split-off energies were typically 5% under the measured ones (in Carrier and Wei, arXiv:cond-mat/0403409), while its gaps are usually too narrow, and its spin splittings have had only one test against measurement (Sakano et al., arXiv:1205.3005)."}, "notes": ["The bands, and so the gap, were made self-consistent with spin–orbit coupling, with no atom moved.", "The crystal has an inversion, which with time reversal keeps every level twofold, so no band's spins are split.", "The remaining notes are on the crystal's structure and ground state.", "The gap of a halide in r²SCAN+rVV10 is typically 25 to 35% too narrow, by our tests."], "values": {"r²SCAN_gap_without_the_coupling_eV": 3.23, "r²SCAN_gap_with_the_coupling_eV": 3.15, "valence_top_at": "Γ", "conduction_bottom_at": "Γ", "valence_spin_splitting_meV": 0, "valence_spin_splitting_coefficient_α_eV_Å": 0, "conduction_spin_splitting_meV": 0, "conduction_spin_splitting_coefficient_α_eV_Å": 0}, "structure": {"cell": {"a": 6.804, "c": 12.859}, "sites": [["Na", "2b", 0, 0, 0], ["Mg", "2c", "1/3", "2/3", 0.25], ["In", "2d", "2/3", "1/3", 0.25], ["Br", "12i", 0.0023, 0.3574, 0.1309]], "relaxed_in": "r²SCAN+rVV10", "starting_structure": "a calculated one from the Alexandria database"}, "ground_state": {"method": "r²SCAN+rVV10", "program": "dft", "energy_above_hull_meV_per_atom": 10, "magnetic_order": "none"}, "notes_on_the_results": {"notes": ["Without the coupling, neither edge is a threefold level that lies clear of the other bands, so no split-off energy is given."]}, "run_times": {"this_property": ["r²SCAN single point, 2 runs (18 atoms): 18 s (32 k-points) and 19 s (75 k-points) on 4 vCPUs (Intel Xeon).", "r²SCAN single point with band energies (18 atoms, 32 k-points, bands at 25 k-points): 4 s on 16 vCPUs (AMD EPYC).", "r²SCAN single point with band energies (18 atoms, 32 k-points, bands at 9 k-points): 19 s on 4 vCPUs (Intel Xeon).", "r²SCAN+SOC single point with band energies (18 atoms, 32 k-points, with a search for the band edges over many further k-points): 20 s on 16 vCPUs (Intel Xeon).", "Together these used 10 vCPU-minutes."]}}